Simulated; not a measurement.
{"formula": "Na2S", "space_group": "Fm-3m", "property": "point defect", "of": {"defect": "O on S's site"}, "method": {"name": "HSE06 supercell at one k-point, with the atoms held where r²SCAN left them after a search in PBEsol, and corrected for its size", "program": "VASP 6.6.1, with our DFT code for the band gap and the permittivities, and pydefect 0.10.1 for the correction", "known_error": "This sort of defect wasn't checked systematically, but donors' levels deeper than 0.1 eV were 0.3 eV from measured ones on average, and anion vacancies' 0.5 eV; it binds localised holes less deeply than our study in r²SCAN, by up to 2 eV in the widest gaps."}, "notes": ["An electron that might trap itself beside it wasn't sought.", "The remaining notes are on the crystal's structure and ground state.", "The gap in r²SCAN is typically 20 to 30% too narrow, by our tests."], "caution": "Some of these results are doubtful; see the notes after them.", "values": {"stable_charges": null, "transition_levels": null}, "structure": {"cell": {"a": 6.509}, "sites": [["Na", "8c", 0.25, 0.25, 0.25], ["S", "4a", 0, 0, 0]], "relaxed_in": "r²SCAN", "starting_structure": "a measured one from the Crystallography Open Database"}, "ground_state": {"method": "r²SCAN", "program": "our DFT code", "energy_above_hull_meV_per_atom": 0, "magnetic_order": "none"}, "notes_on_the_results": {"notes": ["Charges from +4 to −2 were calculated, in a supercell of 48 atoms whose images lie 11.3 Å apart. There, at one mean-value k-point, away from Γ, VASP relaxed 21 defect structures with PBEsol, and then, with r²SCAN, the best at each charge that the defect held. A relaxation stops, often at its first step in the second functional, once it is predicted to gain under 4 meV more in the first or 8 meV in the second, and that gain is counted. One that runs out of steps may have up to 50 meV left. The size correction (after Kumagai and Oba) uses a static permittivity of 6.2.", "VASP then ran HSE06 on three of the defect's structures and on the perfect cell, with the atoms held. Those are the states that were stable in r²SCAN or might become so, and the hybrid hasn't tested any other charge. The valence-band top is the perfect cell's highest level, moved by r²SCAN's step from its k-point to the true top, and the gap of 3.5 eV is HSE06's by our DFT code.", "Its levels in HSE06 aren't settled, since the study in r²SCAN, with self-interaction taken out, traps a hole on it, and the hybrid binds it less than that study does, and by under 0.6 eV if at all, on a structure from that study.", "Counting from the valence-band top, the study from r²SCAN's energies, in the same gap, has (+1/0) at 0.83 eV. That study's energy at a charge of +1 isn't plain r²SCAN's, whose self-interaction tends to spread a carrier. The trapped hole's energy is taken from its orbital, as calculated in the same structure without that carrier.", "These further numbers aren't settled. By HSE06's own states, at +2, +1 and 0, the metastable (+1/0) lies 0.22 eV above the valence-band top, and (+2/0) lies 0.52 eV above the valence-band top.", "The remaining notes are on the crystal's structure and ground state.", "Learned potentials relaxed some other structures of this formula and put them higher, and DFT didn't calculate them, so one may still be lower."]}, "run_times": {"this_property": ["Our DFT code, r²SCAN single point (3 atoms, 5×5×5 k-mesh): 5 s on 4 vCPUs (AMD EPYC).", "Our DFT code, HSE06 single point with band energies (3 atoms, 4×4×4 k-mesh, bands at 1 k-point): 8 s on 16 vCPUs (AMD EPYC).", "Our DFT code, r²SCAN single point with band energies (3 atoms, 7×7×7 k-mesh, bands at 4 k-points): 5 s on 4 vCPUs (AMD EPYC).", "Our DFT code, r²SCAN DFPT Γ-point phonons, permittivity and Born charges with their ground state (3 atoms, 5×5×5 k-mesh, further k-points of its own for the field's response): 16 s on 4 vCPUs (Intel Xeon).", "pydefect, finite-size charge corrections, 25 runs: 2 to 4 s each on 4 vCPUs, summing to 65 s.", "Its runs, timed or not, include those on the perfect crystal, and the semilocal search for the defect's structures."]}}